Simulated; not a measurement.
{"formula": "Ba4NpZr3O12", "space_group": "Im-3m", "property": "refractive index and optical absorption", "method": {"name": "r²SCAN by independent particles, moved to HSE06's gap, without excitons, local fields, phonons or spin–orbit coupling", "program": "dft", "known_error": "We have no test on magnets, and in our tests on 54 other crystals with direct gaps over 1.2 eV, it missed the refractive index measured below the gap by 3% on average."}, "notes": ["In a magnet one shift for all transitions is crude, and those within an ion's own shell, which colour many such crystals, are missing. Its magnetic order, with its orbitals, has less symmetry than the given structure, and so adds to any difference between polarisations. Domains, or warmth, would average that part out. With Np, spin–orbit coupling could lower the edge by anything from almost nothing to about 1.2 eV, and no value from this spectrum is corrected for that. If p, d or f levels of Np form a band edge, spin–orbit coupling mixes them, which can brighten a weak or forbidden transition, though not one that parity forbids. r²SCAN misplaces the f levels of Np, so the transitions from or to them are unreliable.", "Spin–orbit coupling, which is left out, splits a partly filled f shell, and may change the gap and this spectrum markedly.", "The onsets share the error of HSE06's gap. We have no test on such magnets, and in our tests on four magnetic dioxides of actinides HSE06 missed the measured gap by 0.3 eV on average.", "The remaining notes are on the crystal's structure and ground state.", "A partly filled 5f shell has several states in r²SCAN, and a calculation can end in one that is up to 0.1 eV per atom above the lowest, with another gap and another ranking of the magnetic orders.", "The ground state's moments on neptunium are the spins alone, without the orbital moments that spin–orbit coupling brings. The real moments on neptunium, and their order, may be quite different, or they may vanish.", "r²SCAN puts the filled 5f levels of neptunium too high and the empty ones too low, so the real gap may be much wider than r²SCAN's, as it was by 1.5 to 2 eV in our tests of three dioxides.", "With spin–orbit coupling a gap in r²SCAN is usually too narrow, so it needn't be nearer the real one than the gap without.", "r²SCAN can choose the wrong magnetic order, or give one to a crystal that really has none."], "caution": "Some of these results are doubtful; see the notes after them.", "structure": {"cell": {"a": 8.525}, "sites": [["Ba", "8c", 0.25, 0.25, 0.25], ["Np", "2a", 0, 0, 0], ["Zr", "6b", 0, 0.5, 0.5], ["O", "12d", 0.25, 0, 0.5], ["O", "12e", 0.2577, 0, 0]], "relaxed_in": "r²SCAN", "starting_structure": "a calculated one from the Alexandria database"}, "values": {"refractive_index_at_long_wavelengths": 2.03, "electronic_permittivity": 4.1, "refractive_index_at_589_nm": 2.07, "abbe_number": 27, "onset_of_direct_absorption_at_1_per_μm_eV": 3.26, "onset_above_band_gap_eV": 0.04, "onset_of_direct_absorption_at_10_per_μm_eV": 6.3, "direct_absorption_at_589_nm_per_μm": 0, "efficiency_of_an_ideal_solar_cell_0.5_μm_thick_by_direct_absorption_percent": 2.5}, "ground_state": {"method": "r²SCAN", "program": "dft", "energy_above_hull_meV_per_atom": 21, "magnetic_order": "antiferromagnetic", "kind_of_order_is_decided_in_this_method": false}, "notes_on_the_results": {"notes": ["Every transition is moved up by 1.52 eV, which makes the least direct gap 3.23 eV, as in HSE06. That is also its band gap. The calculated cell, of 40 atoms, is nearly 8 copies of a smaller one, whose bands it folds together, so the least direct gap here may be an indirect gap of that smaller cell.", "The transition across r²SCAN's least direct gap is forbidden or nearly so: its Kane energy 2|p|²/m is under 0.01 eV. No transition at that point up to 3.0 eV higher has a mean Kane energy of 1 eV.", "The polarisations' onsets lie close together: their spread, from where one reaches 1 per μm to where all do, is 0.02 eV.", "Up to 10 eV, the mean ε₂, smoothed by 0.1 eV, has 5 peaks, of which the lowest in energy and the most prominent are 0.76 at 3.7 eV, 0.56 at 4.7 eV, 5.6 at 7.5 eV and 5.1 at 9.8 eV.", "The order of its spins splits polarisations that the given structure makes alike, so the spread of the onsets is unsure, and the birefringence may owe something to that order.", "The remaining notes are on the crystal's structure and ground state.", "The magnetic order is undecided, since the states that were compared may fill their orbitals differently.", "Against the structure on which the magnetic orders were first compared, the lowest one's relaxation strains the crystal by up to 1.5%.", "The ground state's band edges weren't searched for again with spin–orbit coupling, so its gap with that may be too wide."]}, "run_times": {"this_property": ["HSE06 single point with band energies, with its SCF unconverged, 2 runs (40 atoms, 12 k-points, bands at 6 k-points, spin-polarised): 3.5 to 7.3 min each on 32 vCPUs (Intel Xeon).", "PBEsol+U single point, 2 runs (40 atoms, 4 k-points, spin-polarised): 59 s to 1.8 min each on 4 vCPUs (Intel Xeon).", "PBEsol+U single point (40 atoms, 4 k-points, spin-polarised): 2.2 min on 16 vCPUs (Intel Xeon).", "PBEsol+U search for the lowest filling of the orbitals (40 atoms, 4 k-points, spin-polarised, light settings): 14 min on 4 vCPUs (Intel Xeon).", "HSE06 single point with band energies (40 atoms, 12 k-points, bands at 6 k-points, spin-polarised): 13 min on 32 vCPUs (Intel Xeon).", "r²SCAN single point with independent-particle optics, 2 runs (40 atoms, 60 k-points, spin-polarised): 6.4 min (1 k-point for the optics, 153 empty bands) and 2.1 h (222 empty bands, k·p interpolation between the k-points) on 16 vCPUs (Intel Xeon).", "Together these used 50 vCPU-hours."]}}